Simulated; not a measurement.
{"formula": "OsPS", "space_group": "P2_1/c", "property": "Seebeck coefficient against doping and temperature", "of": {"carriers": "electrons"}, "method": {"name": "Boltzmann equation at a constant relaxation time, on r²SCAN's bands with spin–orbit coupling", "program": "The DFT code and BoltzTraP2 26.3.1", "known_error": "In our tests on 18 doped crystals with gaps under 1 eV in r²SCAN, it missed 76 measured coefficients by 24 μV/K in the median, and nine in ten by under 100."}, "notes": ["BoltzTraP2 interpolated the bands from 416 k-points that symmetry leaves distinct, and misses further points near the edges by about 1 meV.", "Each mass is that of one parabolic band with as many electrons and the same conductivity or Seebeck coefficient. Those are of the electrons alone, and count the undoped crystal's own among them.", "The values without an axis are for grains of all orientations side by side. In so low a symmetry the axes are the conductivity's principal ones, which are found anew at each doping and temperature.", "While one sign of carrier conducts, the coefficient depends on how the relaxation time changes with energy, and not on its length. The second set of values has scattering in proportion to the density of states, which in doped crystals missed measurements by more, nearly always falling short, and sometimes had the wrong sign.", "Doping only moves the Fermi level in the static crystal's bands, which is crude at 10²¹ per cm³. Phonon drag and polarons are left out, and whether the crystal can be so doped or so heated isn't calculated."], "caution": "Some of these results are doubtful; see the notes after them.", "structure": {"cell": {"a": 5.775, "b": 5.779, "c": 5.84, "beta": 110.77}, "sites": [["Os", "4e", 0.2267, 0.0027, 0.2078], ["P", "4e", 0.3496, 0.1229, 0.626], ["S", "4e", 0.1632, 0.6225, 0.309]], "relaxed_in": "r²SCAN", "starting_structure": "a calculated one from the Materials Project"}, "values": {"net_doping_per_cm3": [1e+18, 1e+19, 1e+20, 1e+21], "seebeck_coefficient_microvolt_per_K": {"300 K": [-540, -344, -169, -71], "600 K": [-665, -468, -278, -127], "900 K": [-268, -522, -344, -169]}, "seebeck_coefficient_with_scattering_by_density_of_states_microvolt_per_K": {"300 K": [-471, -276, -99, -30], "600 K": [-572, -375, -186, -56], "900 K": [-393, -436, -250, -90]}, "seebeck_coefficient_by_axis_microvolt_per_K": {"best conducting": {"300 K": [-538, -342, -165, -68], "600 K": [-660, -463, -274, -128], "900 K": [-423, -530, -345, -176]}, "second": {"300 K": [-532, -336, -160, -82], "600 K": [-650, -454, -265, -136], "900 K": [101, -542, -358, -168]}, "third": {"300 K": [-566, -370, -198, -67], "600 K": [-697, -500, -308, -112], "900 K": [-384, -474, -322, -144]}}, "conductivity_over_relaxation_time_1e18_per_ohm_m_s": {"300 K": [0.024, 0.23, 2.2, 18], "600 K": [0.02, 0.2, 1.9, 17], "900 K": [0.039, 0.17, 1.7, 15]}, "conductivity_over_relaxation_time_by_axis_1e18_per_ohm_m_s": {"best conducting": {"300 K": [0.044, 0.44, 4.1, 31], "600 K": [0.036, 0.36, 3.5, 29], "900 K": [0.062, 0.31, 3.0, 27]}, "second": {"300 K": [0.016, 0.16, 1.4, 12], "600 K": [0.012, 0.12, 1.2, 12], "900 K": [0.033, 0.11, 1.1, 10]}, "third": {"300 K": [0.01, 0.1, 1.0, 10], "600 K": [0.011, 0.11, 1.1, 9.2], "900 K": [0.023, 0.1, 0.94, 7.8]}}, "undoped_seebeck_coefficient_microvolt_per_K": {"600 K": 31, "900 K": 15}, "undoped_seebeck_coefficient_with_scattering_by_density_of_states_microvolt_per_K": {"600 K": -299, "900 K": -222}, "undoped_seebeck_coefficient_by_axis_microvolt_per_K": {"best conducting": {"600 K": -220, "900 K": -185}, "second": {"600 K": 475, "900 K": 382}, "third": {"600 K": -173, "900 K": -174}}, "undoped_conductivity_over_relaxation_time_1e18_per_ohm_m_s": {"600 K": 0.00076, "900 K": 0.035}, "undoped_conductivity_over_relaxation_time_by_axis_1e18_per_ohm_m_s": {"best conducting": {"600 K": 0.0011, "900 K": 0.05}, "second": {"600 K": 0.0008, "900 K": 0.037}, "third": {"600 K": 0.00039, "900 K": 0.019}}, "undoped_carriers_of_each_sign_per_cm3": {"600 K": 2e+16, "900 K": 1.1e+18}, "fermi_level_above_the_conduction_band_bottom_eV": {"300 K": [-0.1, -0.04, 0.04, 0.18], "600 K": [-0.26, -0.14, -0.01, 0.16], "900 K": [-0.42, -0.28, -0.09, 0.12]}, "conductivity_mass_in_electron_masses": {"300 K": [1.2, 1.2, 1.3, 1.6], "600 K": [1.4, 1.4, 1.5, 1.7], "900 K": [1.7, 1.7, 1.7, 1.9]}, "seebeck_mass_in_electron_masses": {"300 K": [1.4, 1.4, 1.6, 2.5], "600 K": [1.9, 1.9, 2.0, 2.4], "900 K": [2.2, 2.2, 2.2, 2.4]}, "highest_power_factor_over_relaxation_time_1e10_W_per_m_K2_s": {"300 K": 9.1, "600 K": 27, "900 K": 42}, "doping_at_that_power_factor_per_cm3": {"300 K": 8e+20, "600 K": 1e+21, "900 K": 1e+21}, "seebeck_coefficient_at_that_power_factor_microvolt_per_K": {"300 K": -78, "600 K": -127, "900 K": -169}, "with_a_coefficient_of_at_least_100_microvolt_per_K": {"highest_power_factor_over_relaxation_time_1e10_W_per_m_K2_s": {"300 K": 8.4}, "doping_at_that_power_factor_per_cm3": {"300 K": 4e+20}, "seebeck_coefficient_at_that_power_factor_microvolt_per_K": {"300 K": -101}}, "gap_of_these_bands_eV": 0.97}, "ground_state": {"method": "r²SCAN", "program": "dft", "energy_above_hull_meV_per_atom": 74, "magnetic_order": "none"}, "notes_on_the_results": {"notes": ["The undoped crystal's own electrons and holes change the coefficient by 10 μV/K or more up to 10¹⁹ per cm³ at 900 K, and the second set's often at heavier doping and lower temperature too. Those values hang on the gap, and on giving electrons and holes the same relaxation time. r²SCAN usually makes a gap too narrow. HSE06 gives these bands a gap of 1.56 eV.", "The bands have a gap of 0.97 eV, against a gap of 1.07 eV without spin–orbit coupling.", "Within 0.3 eV of their bottom, the conduction bands have minima at Γ (one valley) and at Γ (one valley, 0.10 eV higher).", "The undoped values hang on the gap, and the coefficient above all on the assumption that electrons and holes have the same relaxation time. At 600 and 900 K the two sets disagree even in its sign, so the bands alone don't settle it. At 600 K they hold only for a perfect crystal, since a real one's defects can outnumber so few carriers. At 300 K the gap is too wide for the sums to give them.", "The highest power factor is sought among the dopings of 10¹⁷ to 10²¹ per cm³ that give the coefficient the carriers' own sign, and leave the Fermi level within 0.5 eV of the gap. At 600 and 900 K it is still rising at one of those limits. At 300 K its coefficient is under 100 μV/K in size, so the carriers' own conduction of heat would leave a poor thermoelectric.", "The remaining notes are on the crystal's structure and ground state.", "The crystal lies 74 meV per atom above another structure of this formula, one from our own calculations in space group P2_1/c too but with its atoms arranged differently.", "At its size, the gap in r²SCAN is typically 20 to 40% too narrow, by our tests, and can be under half the real one."]}, "run_times": {"this_property": ["r²SCAN+SOC single point with band energies, 3 runs (12 atoms, 48 k-points): from 17 s (bands at 80 k-points) to 46 s (bands at 298 k-points) on 16 vCPUs (AMD EPYC), summing to 84 s.", "BoltzTraP2, band interpolation and Boltzmann transport (12 atoms, 7 bands, 416 irreducible k-points): 5 s on 4 vCPUs (AMD EPYC).", "BoltzTraP2, band interpolation and search for valleys (12 atoms, 7 bands, 416 irreducible k-points): 4 s on 4 vCPUs (AMD EPYC).", "Together these used 23 vCPU-minutes."]}}